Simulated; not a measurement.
{"molecule": "Ta(NtBu)Cl3", "what": "The cross section and rate for the ionisation of (tert-butylimido)trichlorotantalum by electrons, with its polarisability, in the gas", "formula": "C4H9Cl3NTa", "ligands": {"NtBu": "tert-butylimido"}, "about": "Each species is calculated as one molecule in vacuum, in its lowest form found. Molecules are chosen to fill series, and some have never been made.", "series": ["The ions of M(NtBu)Cl3, in the gas", "The ions of TaCl3X (X doubly bound), in the gas", "The ions of Ta(NtBu)X3, in the gas", "The ions of Ta(NtBu)Clₙ, in the gas"], "method": {"structure": "The lowest form found of the neutral, a singlet, from starts that the learned potential OrbMol-v2 proposed. It was relaxed in ωB97X-D3(BJ), in PySCF.", "cross_section": "The binary-encounter-Bethe (BEB) model of Kim and Rudd (Phys. Rev. A 50, 3954), a formula with no fitted constant, on the binding and kinetic energies of Hartree–Fock orbitals from PySCF 2.15.1. Those are in def2-TZVP. The level with the largest share (98%) of the orbital that ωB97X-D3(BJ)'s ion lacks is moved to ωB97M-V's vertical ionisation energy, as is any that lies above that, and the others keep Hartree–Fock's energies, which are often too deep. The rates depend strongly on those levels, so they're rougher than the peak. It's the total over all the ions that a collision gives, but leaves out excitation followed by autoionisation. Orbitals of like energies are listed together. Atoms beyond Ne have that basis uncontracted, and SBKJC core potentials, after Huo and Kim (Chem. Phys. Lett. 319, 576). Ionisation from those cores is left out.", "on_G₀W₀'s_levels": "The same sum, on ωB97X-D3(BJ)'s orbitals in that basis, with their binding energies from PySCF's G₀W₀ (density-fitted, by analytic continuation), and with no level moved. Each estimates a band of the photoelectron spectrum, without spin–orbit coupling, though beyond about 20 eV a real band often breaks up into satellites. Levels that DFT puts deeper than 40 eV only keep DFT's energies, and are marked so. A level's make-up is Löwdin's, in the free atoms' orbitals.", "dipole_and_polarisability": "ωB97M-V without its VV10 term, in PySCF, with all electrons in x2c-TZVPPall and diffuse functions. The polarisability is the electronic part alone, from the dipole in small static fields."}, "checks_against_measurements": ["On 1 measured peak cross section of a transition metal's compound, BEB on Hartree–Fock's levels is off by 0.30 Å² (2.0%), but that is too few to judge. BEB on G₀W₀'s levels is off by 9.7%.", "The rates, and the cross sections away from the peak, aren't checked.", "On 23 measured first photoelectron bands of transition metals' compounds (mostly closed shells), G₀W₀ is off by a mean of 0.25 eV (2.6%) and at most 0.7 eV, which passes the limit of 5% that was set beforehand. Their deeper levels aren't checked.", "On 16 measured polarisabilities (of hydrides, halides, three metallocenes and OsO4), ωB97M-V is off by a mean of 0.31 Å³ (3.6%), which passes the limit of 6% that was set beforehand, as do its trends. It had no case like this one, so this counts as unchecked."], "vertical_ionisation_energy_eV": {"ωB97M-V": 9.61, "PBE0-D3(BJ)": 9.39, "r²SCAN-D4": 9.22, "B2GP-PLYP-D3(BJ)": 9.81}, "Hartree–Fock_orbitals_[binding_eV,kinetic_eV,electrons]": [[10.8, 39.2, 4, "moved to the ionisation energy"], [12.7, 23.7, 2], [13.2, 25.3, 6], [13.5, 29.1, 4], [14.0, 24.4, 4], [14.2, 28.6, 2], [14.2, 36.2, 2], [14.6, 26.9, 4], [15.2, 24.1, 2], [15.2, 26.8, 4], [16.8, 27.2, 4], [17.4, 32.4, 2], [20.4, 42.2, 2], [25.7, 34.8, 4], [27.1, 47.5, 2], [29.6, 15.7, 6], [31.9, 43.3, 2], [51.9, 46.1, 6], [90.6, 35.9, 2], [305.9, 435.9, 8], [423.7, 602.0, 2]], "BEB_cross_section_Å²": {"10 eV": 0.0962, "12 eV": 0.624, "15 eV": 2.42, "20 eV": 8.27, "30 eV": 16.4, "50 eV": 23.3, "70 eV": 24.8, "100 eV": 24.2, "200 eV": 19.1, "500 eV": 11.2, "1000 eV": 6.77}, "its_peak": {"eV": 74, "Å²": 24.8}, "BEB_rate_coefficient_for_Maxwellian_electrons_m³_per_s": {"kT = 2 eV": {"value": 4.3e-16, "with_the_methods'_highest_and_lowest_ionisation_energies": [4e-16, 5.1e-16]}, "kT = 3 eV": {"value": 3.9e-15, "with_the_methods'_highest_and_lowest_ionisation_energies": [3.7e-15, 4.3e-15]}, "kT = 5 eV": {"value": 2.9e-14, "with_the_methods'_highest_and_lowest_ionisation_energies": [2.8e-14, 3e-14]}, "kT = 10 eV": {"value": 1.6e-13, "with_the_methods'_highest_and_lowest_ionisation_energies": [1.6e-13, 1.7e-13]}}, "on_G₀W₀'s_levels": {"G₀W₀_levels_[binding_eV,kinetic_eV,electrons,make-up]": [[10.0, 40.1, 4, "44% N 2p, 24% Cl 3p"], [11.8, 24.0, 2, "100% Cl 3p"], [12.2, 26.0, 6, "75% Cl 3p"], [12.5, 30.2, 4, "41% C 2p, 31% Cl 3p"], [12.9, 24.7, 4, "62% Cl 3p"], [13.1, 36.2, 2, "38% C 2p, 22% H 1s"], [13.4, 27.2, 4, "73% Cl 3p"], [13.4, 29.2, 2, "57% C 2p, 41% H 1s"], [14.0, 24.3, 2, "81% Cl 3p"], [14.2, 27.4, 4, "51% C 2p, 30% H 1s"], [15.5, 27.9, 4, "63% C 2p, 23% H 1s"], [15.9, 33.3, 2, "50% C 2p"], [18.1, 43.3, 2, "25% C 2p, 21% C 2s"], [22.7, 35.6, 4, "47% C 2s, 32% H 1s"], [23.3, 48.1, 2, "31% N 2s, 25% C 2s"], [24.7, 15.8, 6, "90% Cl 3s"], [27.1, 43.5, 2, "44% C 2s, 25% N 2s"], [46.7, 46.0, 6, "97% Ta 5p", "DFT's"], [81.0, 36.4, 2, "97% Ta 5s", "DFT's"], [280.0, 435.5, 8, "99% C 1s", "DFT's"], [392.4, 601.3, 2, "100% N 1s", "DFT's"]], "BEB_cross_section_Å²": {"10 eV": 0.00745, "12 eV": 0.502, "15 eV": 3.6, "20 eV": 10.4, "30 eV": 19.5, "50 eV": 26.7, "70 eV": 28.1, "100 eV": 27.1, "200 eV": 21.2, "500 eV": 12.3, "1000 eV": 7.42}, "its_peak": {"eV": 72, "Å²": 28.1}, "BEB_rate_coefficient_for_Maxwellian_electrons_m³_per_s": {"kT = 2 eV": 5.1e-16, "kT = 3 eV": 4.9e-15, "kT = 5 eV": 3.5e-14, "kT = 10 eV": 1.9e-13}, "agreement": "Its first level, at 9.96 eV, is 3% above ωB97M-V's vertical ionisation energy without its spin–orbit shift. Its peak is 13% above that on Hartree–Fock's levels, and its rate at kT = 3 eV is 25% above theirs."}, "in_ωB97M-V": {"dipole_moment_D": 2.14, "mean_polarisability_Å³": 21.0}, "atoms_in_ωB97X-D3(BJ)_Å": "Ta 0.000 0.000 0.000; C 0.763 3.854 -0.219; C -0.459 3.067 -0.709; C -1.733 3.542 0.002; C -0.609 3.184 -2.231; N -0.255 1.672 -0.383; H 0.645 4.925 -0.448; H 0.885 3.740 0.869; H 1.678 3.490 -0.710; H -2.602 2.951 -0.329; H -1.925 4.603 -0.224; H -1.632 3.428 1.092; H 0.295 2.811 -2.737; H -1.469 2.594 -2.581; H -0.764 4.235 -2.521; Cl 0.055 -1.140 -1.992; Cl -1.763 -0.666 1.313; Cl 2.001 -0.130 1.119", "run_times": ["ωB97X-D3(BJ) relaxations of a neutral species, with its vibrations, and its single points in four functionals and with spin–orbit coupling, and its ions at that structure, its Hartree–Fock orbitals and its dipole in small fields, in PySCF (18 atoms): 1,620 s on 16 vCPUs (AMD EPYC).", "ωB97X-D3(BJ) single points of a neutral and its cation, with the neutral's Hartree–Fock orbitals and G0W0 levels, in PySCF (18 atoms): 569 s on 16 vCPUs (AMD EPYC)."]}